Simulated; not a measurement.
{"formula": "RbZnUTe3", "space_group": "P2_1/m", "property": "relaxed structure and formation energy", "method": {"name": "r²SCAN+rVV10", "program": "dft", "known_error": "On compounds of Pa to Cm in our tests, with or without rVV10, it missed over 50 measured formation enthalpies by 0.07 to 0.08 eV per atom and 147 volumes by 2.2% on average. Its competing phases and elements may have used any of our builds. Put on one zero, their energies agreed within 0.13 meV per atom in nine of ten, but about one magnetic run in fifty ended in another state."}, "notes": ["A learned potential took the relaxation's first steps, and DFT finished it. No distortion of lower symmetry was looked for, except any that an order of spins or orbitals brings, so the crystal may be unstable against one.", "The values with spin–orbit coupling rest on a further run, with no atom moved and the spins started along c. All the others leave it out. With Pa to Cm we haven't tested the coupling's effect on the formation energy against measurement, and it can differ much between functionals and between programs.", "The hull is built from a list of measured and predicted phases of these elements, in the same method. Most of those were relaxed by a learned potential and then loosely by DFT, which in a few left the potential's cell as it was.", "In our tests the cohesive energies of Th to Cm missed by up to 1 eV per atom.", "A label such as Te1 counts that element's sites, in the structure's order.", "The formation energy is relative to bcc Rb, hcp Zn, α-U and trigonal Te.", "Our list of phases has no other structure of this formula, so none was compared.", "A partly filled 5f shell has several states in r²SCAN, and a calculation can end in one that is up to 0.1 eV per atom above the lowest, with another gap and another ranking of the magnetic orders.", "The moments on uranium are the spins alone, without the orbital moment, which opposes the spin and is usually as large or larger. The real moments on uranium, and their order, may be quite different, or they may vanish.", "Uranium has no stable isotope, so this crystal is radioactive.", "With spin–orbit coupling a gap in r²SCAN+rVV10 is usually too narrow, so it needn't be nearer the real one than the gap without.", "r²SCAN+rVV10 can choose the wrong magnetic order, or give one to a crystal that really has none."], "caution": "Some of these results are doubtful; see the notes after them.", "structure": {"cell": {"a": 9.925, "b": 4.443, "c": 10.439, "beta": 107.97}, "sites": [["Rb", "2e", 0.2095, 0.25, 0.2473], ["Zn", "2e", 0.0835, 0.25, 0.6131], ["U", "2e", 0.6737, 0.25, 0.1402], ["Te", "2e", 0.1011, 0.25, 0.8677], ["Te", "2e", 0.5363, 0.25, 0.8265], ["Te", "2e", 0.8034, 0.25, 0.4664]], "relaxed_in": "r²SCAN+rVV10", "before_relaxation": {"source": "a calculated one from the Alexandria database", "space_group": "P2_1/m", "cell": {"a": 10.044, "b": 4.436, "c": 10.737, "beta": 110.53}, "sites": [["Rb", "2e", 0.2117, 0.25, 0.2448], ["Zn", "2e", 0.0887, 0.25, 0.6131], ["U", "2e", 0.6691, 0.25, 0.1385], ["Te", "2e", 0.1091, 0.25, 0.8657], ["Te", "2e", 0.5337, 0.25, 0.8311], ["Te", "2e", 0.7999, 0.25, 0.4617]]}}, "values": {"formation_energy_eV_per_atom": -0.972, "energy_above_hull_meV_per_atom": 36, "cohesive_energy_eV_per_atom": 3.64, "band_gap_eV": 0.11, "gap_is_direct": true, "least_direct_gap_eV": 0.11, "density_g_per_cm3": 5.85, "volume_Å3_per_atom": 36.49, "magnetic_order": "ferromagnetic", "kind_of_order_is_decided_in_this_method": true, "net_moment_μB_per_formula_unit": 3.0, "formation_energy_with_spin_orbit_eV_per_atom": -0.948, "band_gap_with_spin_orbit_eV": 0.0, "dimensions_of_bonding": 3, "is_polar": false, "nearest_neighbours_Å": {"Zn–Te": 2.61, "U–Te": 3.13, "Rb–Te": 3.62}, "neighbours": {"Rb": "7 Te at 3.62 to 3.77 Å", "Zn": "4 Te (1 at 2.61 and 3 at 2.73 Å) and 2 Zn at 3.29 Å [ZnTe₄ tetrahedron, angles 106 to 114°]", "U": "6 Te at 3.13 to 3.25 Å [UTe₆ octahedron, angles 87 to 93°]", "Te1": "1 Zn at 2.61 Å, 2 U at 3.17 Å and 3 Rb (2 at 3.69 and 1 at 3.77 Å)", "Te2": "3 U (1 at 3.13 and 2 at 3.14 Å) and 2 Rb at 3.62 Å", "Te3": "3 Zn at 2.73 Å, 1 U at 3.25 Å and 2 Rb at 3.76 Å"}, "shortest_distances_of_other_pairs_Å": {"Zn–U": 3.68}, "lowest_mixture_of_other_formulas": [{"formula": "RbUTe2", "space_group": "R-3m", "share_of_atoms": 0.667, "formation_energy_eV_per_atom": -1.246, "structure_is_from": "Alexandria"}, {"formula": "ZnTe", "space_group": "F-43m", "share_of_atoms": 0.333, "formation_energy_eV_per_atom": -0.534, "structure_is_from": "the Materials Project"}], "energy_above_that_mixture_meV_per_atom": 36}, "notes_on_the_results": {"notes": ["Through its 4 Te, Zn shares edges with 2 Zn and 2 U, and corners with 2 Zn (Zn–Te–Zn 109°) and 1 U. Through its 6 Te, U shares edges with 2 Zn and 4 U, and a corner with 1 Zn. That count leaves out Rb.", "The gap depends on the magnetic order: on the k-points of the final runs in r²SCAN+rVV10, an order with opposed spins at +1.2 meV per U has a gap about 0.3 eV wider than the given order's.", "The band gap is direct, at the zone-boundary point k = (0.5, 0, −0.5). Both edges of the gap belong to the majority spin. The valence bands are as high at the zone-boundary point k = (0.5, 0, 0), to within 0.01 eV. The conduction bands are as low at Γ, to within 0.01 eV. Here k is in the reciprocal axes of the conventional cell.", "With spin–orbit coupling it has no gap, as the valence and conduction bands, of both spins together, touch.", "In r²SCAN+rVV10, a gap as narrow as this crystal's is often half the real one, or less."]}, "run_times": {"relaxation_and_ground_state": ["The learned potential PET-OMat, first guess at the structure, which DFT may not use (12 atoms): 8 s on 4 vCPUs (Intel Xeon).", "r²SCAN+rVV10 single point, 3 runs (12 atoms, spin-polarised): from 3.6 min to 5.7 min (both of those: 32 k-points, light settings) on 4 vCPUs (Intel Xeon), summing to 13 min.", "r²SCAN+rVV10 single point, 9 runs (spin-polarised): from 45 s (12 atoms, 36 k-points, light settings) to 10 min (24 atoms, 18 k-points, light settings) on 16 vCPUs (Intel Xeon), summing to 26 min.", "r²SCAN+rVV10 relaxation, 5 runs (spin-polarised): from 3.6 min (12 atoms, 100 k-points, 2 steps) to 31 min (24 atoms, 60 k-points, 2 steps) on 16 vCPUs (Intel Xeon), summing to 78 min.", "r²SCAN+rVV10 single point (12 atoms, 32 k-points, light settings): 26 s on 4 vCPUs (Intel Xeon).", "r²SCAN+rVV10 single point (24 atoms, 16 k-points, spin-polarised, light settings): 34 s on 16 vCPUs (Intel Xeon).", "r²SCAN+rVV10 single point with band energies, 5 runs (12 atoms, spin-polarised): from 99 s (120 k-points, bands at 6 k-points) to 3.9 min (120 k-points, bands at 117 k-points) on 16 vCPUs (Intel Xeon), summing to 14 min.", "r²SCAN+rVV10+SOC single point with band energies (12 atoms, 32 k-points, bands at 17 k-points): 4.4 min on 16 vCPUs (Intel Xeon).", "Together these used 34 vCPU-hours."]}}